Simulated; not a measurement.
{"formula": "Li8PuS6", "space_group": "R-3", "property": "magnetic ordering temperature, exchange couplings and magnons", "method": {"name": "r²SCAN fit to collinear orders' energies, with a classical Monte Carlo", "program": "The DFT code and UppASD 6.0.2", "known_error": "Our tests had too few crystals with such spins to give its error."}, "notes": ["These values belong to the calculated collinear order, which may well not be the real one, and another order would have others.", "The couplings are from the energies of collinear orders, with the relaxed crystal held. 6 runs were made, in cells of up to 30 atoms. The k-meshes have 36 to 49 points. The order's distortion, which is averaged out of the structure, is left out of these runs too. It lowers the calculated order, so the model can understate that order's stability and its ordering temperature.", "The Curie–Weiss temperature is much rougher than an ordering temperature, and can have the wrong sign where couplings compete.", "With the same couplings, quantum spins S would have mean-field and Curie–Weiss temperatures (S + 1)/S times as large as these classical ones.", "The remaining notes are on the crystal's structure and ground state.", "A partly filled 5f shell has several states in r²SCAN, and a calculation can end in one that is up to 0.1 eV per atom above the lowest, with another gap and another ranking of the magnetic orders.", "r²SCAN puts the filled 5f levels of plutonium too high and the empty ones too low, so the real gap may be much wider than r²SCAN's.", "r²SCAN can choose the wrong magnetic order, or give one to a crystal that really has none."], "caution": "Some of these results are doubtful; see the notes after them.", "structure": {"cell": {"a": 6.839, "c": 19.157}, "sites": [["Li", "6c", 0, 0, 0.3379], ["Li", "18f", 0.0092, 0.3528, 0.8773], ["Pu", "3a", 0, 0, 0], ["S", "18f", 0.0061, 0.3255, 0.081]], "relaxed_in": "r²SCAN", "starting_structure": "a calculated one from the Alexandria database"}, "values": {"curie_temperature_K": null}, "ground_state": {"method": "r²SCAN", "program": "dft", "energy_above_hull_meV_per_atom": 6, "magnetic_order": "ferromagnetic", "kind_of_order_is_decided_in_this_method": false}, "notes_on_the_results": {"notes": ["The fit is too poor for any of the figures below to be given as a value. Such a misfit comes from couplings of more than two spins, from orbitals that are filled differently in different orders, or from longer couplings than could be fitted.", "They are fitted to E = −Σ J e·e over pairs of unit vectors, so a positive J favours parallel spins. There are 2 couplings, out to 7.5 Å, which take in those of longer bonds. The fit misses the energies by 0.19 meV per spin, where those energies span 2.7 meV per spin. The spins are Pu 4.0 μB, by the orders' net moments. Spin–orbit coupling is left out, and the functional describes the f moments of Pu badly, so what follows may be far from the truth.", "The chief couplings in meV, each with the first atom's number of such neighbours: Pu–Pu −0.28 (6 at 6.84 Å), +0.41 (6 at 7.51 Å).", "All of one atom's couplings add up to: Pu +0.81 meV.", "Cooled in UppASD, the model ends in a spiral or canted state, 0.32 meV per spin below this order. That gain is 44.3% of the cooled state's energy. In that state the Pu–Pu pairs at 6.84 Å that are parallel in this order have a mean cosine of −0.13, and the Pu–Pu pairs at 7.51 Å that are parallel in this order have a mean cosine of +0.50. The gain is under twice what the fit misses its own energies by, so it doesn't show which state is really lower.", "In a classical Monte Carlo (UppASD) the cooled state orders at 2.0 K, against 5.6 K in mean field. That state isn't the collinear order that was calculated. In one direction the order has next to no stiffness, so the Monte Carlo's figure depends much on the shape of the sample that was simulated, and isn't given as a value. The Curie–Weiss temperature is +3.1 K for these classical spins.", "The remaining notes are on the crystal's structure and ground state.", "The ground state's moments on plutonium are the spins alone, without the orbital moments that spin–orbit coupling brings. The real moments on plutonium, and their order, may be quite different, or they may vanish.", "The magnetic order is undecided, since the lowest states are too close to rank with confidence.", "The gap depends on the order: in r²SCAN and on the same k-points, another state, with opposed spins and no net moment, has a gap that is 0.12 eV wider.", "A distortion to a lower symmetry strains the crystal by up to 0.4% and shifts atoms by up to 0.01 Å, which is averaged out in the structure that is given."]}, "run_times": {"this_property": ["r²SCAN single point, 6 runs (30 atoms, spin-polarised): from 56 s to 1.8 min (both of those: 48 k-points) on 16 vCPUs (Intel Xeon), summing to 8.4 min.", "UppASD, classical Heisenberg Monte Carlo temperature scan with the model's ground state (2 spins and 12 couplings per cell, supercells of some thousands of spins): 34 s on 16 vCPUs (AMD EPYC).", "Together these used 2.4 vCPU-hours."]}}